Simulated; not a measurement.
{"subject": "A step of wet etching: the Si–O bond of Si(OH)₃–OB(OH)₃⁻, attacked in water by H₃PO₄ with H₃O⁺, with 3 further water molecules", "context": "The cluster is a free molecule that stands for one site of borosilicate glass, with no lattice to hold it. The etchant is met in hot phosphoric acid. Clusters and etchants are crossed systematically, so this needn't be a workable etch, and one step's rate isn't a film's etch rate.", "cluster_smiles": "O[B-](O)(O)[O:2][Si:1](O)(O)O", "etchant_smiles": "[OH:3]P(O)(O)=O.[OH3+]", "numbered_atoms": "1 is the centre, 2 leaves it, and 3 or an atom like it attacks. Protons on N, O, S and halogens are free to move, so the names are of the starting forms.", "total_charge": 0, "method": {"search": "A learned potential (OrbMol-v2), with a correction for the solvent that we fitted to DFT, searched at random for the complexes, intermediates and saddles, with protons passing directly or by way of the other molecules. It kept only paths on which the named etchant breaks the named bond, though a water may bind the centre too, and which leave the cluster's other bonds whole. So an attack by another of the molecules, on another bond or on a capping group may be faster. Most of that search ran on a quicker network that we taught to copy the potential, which then refined the lowest. All structures are closed shells, so no path by way of radicals, or of the solid's own electrons and holes, was searched.", "structures_and_vibrations": "B3LYP-D4 in PySCF, in a C-PCM continuum of water with SMD's radii (but at least 2 Å for metals), then converged the lowest candidates, followed each saddle downhill to both its ends by relaxations in short steps, and gave the vibrations, by differences of its forces. Its basis is def2-SVP on H to F, and def2-TZVP on heavier atoms without the main groups' f functions, with diffuse functions on N, chalcogens and halogens. Every structure, vibration and energy here is from DFT or beyond. ", "energies": "Final energies are single points by PySCF, in the def2-TZVPD basis with density fitting, in SMD's continuum of water at 25 °C, with SMD18's radii for Br and I and at least 2 Å for each metal. Elements past Kr have def2's scalar-relativistic core potentials, and there is no other relativity, no spin–orbit coupling and no counterpoise correction. The second continuum is C-PCM, with 1.2 times the van der Waals radii (1.32 Å for H, and at least 2.4 Å for metals) and no surface tensions. The values in a vacuum are on the same structures. There most ions with two or more negative charges don't bind their last electrons, which only the basis holds in. CCSD(T) is a composite estimate of its basis limit in a vacuum, with ωB97M-V's solvation energy added: Hartree–Fock in quadruple zeta, MP2's correlation extrapolated from triple and quadruple zeta (both by PySCF), and Psi4's DLPNO-CCSD(T) less its local MP2 in triple zeta, with its normal cut-offs, but for a tight one on pairs and looser ones on triples. The bases are jun-cc-pV(n+d)Z for H, B to F and Al to Cl, cc-pwCVnZ for the d block, and aug-cc-pwCVnZ less its highest diffuse shell for the heavier p block, with core potentials from Cu on. The d block's outer cores and the heavier p block's d shells are correlated, and other cores are frozen. On 14 small reactions of ours, the local approximation was 0.014 eV (0.6% of their mean size) from canonical CCSD(T) on average, and at most 0.04 eV (3%), and bound every complex a little too weakly.", "charges_and_bond_orders": "Charges, Wiberg's bond orders (both in intrinsic atomic orbitals) and frontier levels are ωB97M-V's in SMD. Atoms are numbered by their lines in that point's own structure, and angles are in degrees.", "free_energies": "A free energy adds to each method's energy the zero-point and thermal terms of a rigid rotor and harmonic oscillator, with Grimme's free-rotor entropy for soft modes, at 1 mol/L. Each state is the lowest arrangement that was found for it, with no symmetry number or entropy of conformers, so values are for one bond. Changes of conformer and of hydrogen bonds, the moves of protons away from an intermediate's centre or within the reactants' and products' complexes, and a metal's uptake of water are all taken to be fast.", "barriers_and_rates": "The barrier is the largest rise in free energy along the path, from the separate reactants, their complex, or any intermediate that is reached before that rise's top. B3LYP-D4, with estimated thermal terms, judges which minima off the path are so reached. But where such a minimum seemed deep enough to raise the barrier, and its way in lay within about 30 kJ/mol of that top, ωB97M-V at 25 °C settles it for all methods. Every method's barrier is along the path that is lowest by ωB97M-V, which needn't be its own lowest. Rates are Eyring's, with no tunnelling or recrossing. The continuum is that of pure water at 25 °C at every temperature, which is a rough stand-in for a hot or concentrated bath, and its own entropy is counted in the energy. Bringing molecules together costs a gas's entropy here, so a barrier from the separate reactants probably grows too fast with temperature, by roughly 15 kJ/mol in 100 K, and these rates give no reliable activation energy."}, "known_errors": "These calculations missed their check against measurements, in every method. On 31 measured rates of molecules in water, ωB97M-V's barriers are 13 kJ/mol (17%) off on average, which is over a hundredfold in rate. It orders 49 of 53 clearly different pairs of molecules' rates rightly, but its differences are about as far off as the measured ones are large. Against 19 etch rates of Si, Ge and their compounds, each taken as one site's barrier, it's 27 kJ/mol (30%) off, and orders only 16 of 21 clear pairs rightly, so it doesn't predict selectivities. Its 22 activation energies are 30 kJ/mol (51%) too low on average. No molecule tested an oxidation, fluoride's attack on Si, or any bond of Si or Ge but Si–O, and nothing tested HfO₂, ZrO₂, a low-k film or any III–V compound but AlN. For Si–O bonds, ωB97M-V's barriers are 13 kJ/mol (19%) too high on average for four methylsiloxanes with H₃O⁺ and OH⁻, but 30 (30%) too low against six etch rates of silica. In our own tests, three new searches in place of the one, with an earlier and less thorough way of following them up, moved 102 barriers by 4 kJ/mol (6%) on average, 13 of them by over 10, and by at most 26. Converging and vibrating the structures again in a triple-zeta basis on every atom moved 21 smaller cases' barriers by 1.2 kJ/mol (1.4%) on average, and by at most 4. The forces leave out the grid's response. Adding it, on a finer grid, moved 34 structures' free energies by 0.3 kJ/mol on average (0.4% of a typical barrier), and by at most 3.", "separate_reactants": {"about": "The zero of every level is the cluster alone at 1 mol/L, and the etchant together with its waters at 1 mol/L, each in the continuum. That leaves out the coming together of H₃PO₄ and H₃O⁺ from a dilute bath, whose free energy is +10 kJ/mol by ωB97M-V at 1 mol/L, from three waters round each. The etchant's waters are arranged as in a further search, for forms with fewer hydrogen bonds, whose softer vibrations lower the free energy. ", "cluster": {"centre": "Si6", "centre's_charge": 1.94, "centre's_neighbours": [{"atoms": "Si6–O5", "group": "O(B), which leaves", "length_ang": 1.614, "bond_order": 0.78, "charge": -0.95, "hydrogen_bonds_accepted": 0}, {"atoms": "Si6–O7", "group": "OH", "length_ang": 1.648, "bond_order": 0.73, "charge": -0.95, "hydrogen_bonds_accepted": 0, "angle_from_the_leaving_atom": 108}, {"atoms": "Si6–O8", "group": "OH", "length_ang": 1.643, "bond_order": 0.74, "charge": -0.92, "hydrogen_bonds_accepted": 0, "angle_from_the_leaving_atom": 112}, {"atoms": "Si6–O9", "group": "OH", "length_ang": 1.647, "bond_order": 0.72, "charge": -0.92, "hydrogen_bonds_accepted": 0, "angle_from_the_leaving_atom": 114}], "highest_filled_eV": -10.25, "lowest_empty_eV": 0.654}, "etchant_with_its_waters": {"molecules": "H₄PO₄⁺ + 4 H₂O", "highest_filled_eV": -12.009, "imaginary_modes_counted_as_real_per_cm": ["22i"]}}, "mechanism": "associative: the centre takes a new group, and the bond breaks afterwards", "lowest_path_found": [{"point": "the reactants' complex", "molecules": "BSiH₇O₇ + H₃PO₄ + 4 H₂O", "free_energy_at_25_C_kJ_per_mol": {"ωB97M-V": -32.6, "PBE0-D3(BJ)": -42.8, "r²SCAN-D4": -43.7, "LC-ωPBE-D3(BJ)": -29.4, "ωB97M-V in C-PCM": -48.5}, "energy_without_thermal_terms_by_ωB97M-V_kJ_per_mol": -132.0, "centre": "Si6", "centre's_charge": 1.94, "centre's_neighbours": [{"atoms": "Si6–O5", "group": "O(B), which leaves", "length_ang": 1.609, "bond_order": 0.76, "charge": -0.89, "hydrogen_bonds_accepted": 0}, {"atoms": "Si6–O7", "group": "OH", "length_ang": 1.655, "bond_order": 0.7, "charge": -0.9, "hydrogen_bonds_accepted": 1, "angle_from_the_leaving_atom": 109}, {"atoms": "Si6–O8", "group": "OH", "length_ang": 1.636, "bond_order": 0.75, "charge": -0.91, "hydrogen_bonds_accepted": 0, "angle_from_the_leaving_atom": 110}, {"atoms": "Si6–O9", "group": "OH", "length_ang": 1.633, "bond_order": 0.76, "charge": -0.93, "hydrogen_bonds_accepted": 0, "angle_from_the_leaving_atom": 115}]}, {"point": "saddle 1", "what": "Between the two ends of its descents, Si6–O14 forms.", "unstable_mode_per_cm": "112i", "that_mode_mostly_changes": ["Si6–O14"], "free_energy_at_25_C_kJ_per_mol": {"ωB97M-V": 21.1, "PBE0-D3(BJ)": 18.9, "r²SCAN-D4": 14.9, "LC-ωPBE-D3(BJ)": 28.9, "ωB97M-V in C-PCM": 8.4}, "energy_without_thermal_terms_by_ωB97M-V_kJ_per_mol": -83.2, "centre": "Si6", "centre's_charge": 1.89, "centre's_neighbours": [{"atoms": "Si6–O5", "group": "O(B), which leaves", "length_ang": 1.653, "bond_order": 0.68, "charge": -0.87, "hydrogen_bonds_accepted": 1}, {"atoms": "Si6–O7", "group": "OH", "length_ang": 1.692, "bond_order": 0.67, "charge": -0.96, "hydrogen_bonds_accepted": 0, "angle_from_the_leaving_atom": 101}, {"atoms": "Si6–O8", "group": "OH", "length_ang": 1.676, "bond_order": 0.68, "charge": -0.88, "hydrogen_bonds_accepted": 1, "angle_from_the_leaving_atom": 116}, {"atoms": "Si6–O9", "group": "OH", "length_ang": 1.668, "bond_order": 0.7, "charge": -0.86, "hydrogen_bonds_accepted": 1, "angle_from_the_leaving_atom": 118}, {"atoms": "Si6–O14", "group": "O(P)", "length_ang": 2.147, "bond_order": 0.28, "charge": -1.0, "hydrogen_bonds_accepted": 0, "angle_from_the_leaving_atom": 85}]}, {"point": "intermediate 1", "what": "an adduct", "molecules": "BSiH₉PO₁₁⁻ + H₃O⁺ + 3 H₂O", "free_energy_at_25_C_kJ_per_mol": {"ωB97M-V": 17.7, "PBE0-D3(BJ)": 9.4, "r²SCAN-D4": 4.2, "LC-ωPBE-D3(BJ)": 17.9, "ωB97M-V in C-PCM": 1.5}, "energy_without_thermal_terms_by_ωB97M-V_kJ_per_mol": -88.3, "centre": "Si6", "centre's_charge": 1.87, "centre's_neighbours": [{"atoms": "Si6–O5", "group": "O(B), which leaves", "length_ang": 1.667, "bond_order": 0.66, "charge": -0.88, "hydrogen_bonds_accepted": 1}, {"atoms": "Si6–O7", "group": "OH", "length_ang": 1.685, "bond_order": 0.68, "charge": -0.87, "hydrogen_bonds_accepted": 1, "angle_from_the_leaving_atom": 118}, {"atoms": "Si6–O8", "group": "OH", "length_ang": 1.776, "bond_order": 0.54, "charge": -0.87, "hydrogen_bonds_accepted": 1, "angle_from_the_leaving_atom": 91}, {"atoms": "Si6–O9", "group": "OH", "length_ang": 1.685, "bond_order": 0.68, "charge": -0.88, "hydrogen_bonds_accepted": 1, "angle_from_the_leaving_atom": 121}, {"atoms": "Si6–O14", "group": "O(P)", "length_ang": 1.813, "bond_order": 0.47, "charge": -0.98, "hydrogen_bonds_accepted": 0, "angle_from_the_leaving_atom": 91}]}, {"point": "saddle 2", "what": "Between the two ends of its descents, H26 moves from O12 to O5.", "unstable_mode_per_cm": "776i", "that_mode_mostly_changes": ["O5–H26", "O12–H26"], "free_energy_at_25_C_kJ_per_mol": {"ωB97M-V": 23.7, "PBE0-D3(BJ)": 14.9, "r²SCAN-D4": 9.7, "LC-ωPBE-D3(BJ)": 25.6, "ωB97M-V in C-PCM": 7.9}, "energy_without_thermal_terms_by_ωB97M-V_kJ_per_mol": -76.6, "centre": "Si6", "centre's_charge": 1.88, "centre's_neighbours": [{"atoms": "Si6–O5", "group": "O(B), which leaves", "length_ang": 1.715, "bond_order": 0.59, "charge": -0.8, "hydrogen_bonds_accepted": 1}, {"atoms": "Si6–O7", "group": "OH", "length_ang": 1.712, "bond_order": 0.65, "charge": -0.97, "hydrogen_bonds_accepted": 0, "angle_from_the_leaving_atom": 96}, {"atoms": "Si6–O8", "group": "OH", "length_ang": 1.687, "bond_order": 0.67, "charge": -0.88, "hydrogen_bonds_accepted": 1, "angle_from_the_leaving_atom": 115}, {"atoms": "Si6–O9", "group": "OH", "length_ang": 1.683, "bond_order": 0.69, "charge": -0.86, "hydrogen_bonds_accepted": 1, "angle_from_the_leaving_atom": 120}, {"atoms": "Si6–O14", "group": "O(P)", "length_ang": 1.873, "bond_order": 0.43, "charge": -0.98, "hydrogen_bonds_accepted": 0, "angle_from_the_leaving_atom": 88}], "other_changing_bonds": [{"atoms": "O5–H26", "length_ang": 1.237, "bond_order": 0.37}, {"atoms": "O12–H26", "length_ang": 1.184, "bond_order": 0.44}]}, {"point": "intermediate 2", "what": "an adduct", "molecules": "BSiH₁₀PO₁₁ + 4 H₂O", "free_energy_at_25_C_kJ_per_mol": {"ωB97M-V": 15.2, "PBE0-D3(BJ)": 13.4, "r²SCAN-D4": 10.6, "LC-ωPBE-D3(BJ)": 21.1, "ωB97M-V in C-PCM": 1.4}, "energy_without_thermal_terms_by_ωB97M-V_kJ_per_mol": -93.6, "centre": "Si6", "centre's_charge": 1.89, "centre's_neighbours": [{"atoms": "Si6–O5", "group": "OH(B), which leaves", "length_ang": 1.974, "bond_order": 0.36, "charge": -0.71, "hydrogen_bonds_accepted": 0}, {"atoms": "Si6–O7", "group": "OH", "length_ang": 1.656, "bond_order": 0.75, "charge": -0.9, "hydrogen_bonds_accepted": 0, "angle_from_the_leaving_atom": 87}, {"atoms": "Si6–O8", "group": "OH", "length_ang": 1.671, "bond_order": 0.68, "charge": -0.86, "hydrogen_bonds_accepted": 2, "angle_from_the_leaving_atom": 85}, {"atoms": "Si6–O9", "group": "OH", "length_ang": 1.715, "bond_order": 0.62, "charge": -0.9, "hydrogen_bonds_accepted": 1, "angle_from_the_leaving_atom": 176}, {"atoms": "Si6–O14", "group": "O(P)", "length_ang": 1.678, "bond_order": 0.61, "charge": -0.98, "hydrogen_bonds_accepted": 0, "angle_from_the_leaving_atom": 86}]}, {"point": "saddle 3", "what": "Between the two ends of its descents, Si6–O5 breaks.", "unstable_mode_per_cm": "103i", "that_mode_mostly_changes": ["O5–Si6"], "free_energy_at_25_C_kJ_per_mol": {"ωB97M-V": 16.5, "PBE0-D3(BJ)": 15.8, "r²SCAN-D4": 13.2, "LC-ωPBE-D3(BJ)": 24.5, "ωB97M-V in C-PCM": 3.0}, "energy_without_thermal_terms_by_ωB97M-V_kJ_per_mol": -91.1, "centre": "Si6", "centre's_charge": 1.91, "centre's_neighbours": [{"atoms": "Si6–O5", "group": "OH(B), which leaves", "length_ang": 2.192, "bond_order": 0.25, "charge": -0.73, "hydrogen_bonds_accepted": 0}, {"atoms": "Si6–O7", "group": "OH", "length_ang": 1.642, "bond_order": 0.77, "charge": -0.9, "hydrogen_bonds_accepted": 0, "angle_from_the_leaving_atom": 82}, {"atoms": "Si6–O8", "group": "OH", "length_ang": 1.66, "bond_order": 0.69, "charge": -0.86, "hydrogen_bonds_accepted": 2, "angle_from_the_leaving_atom": 82}, {"atoms": "Si6–O9", "group": "OH", "length_ang": 1.688, "bond_order": 0.66, "charge": -0.9, "hydrogen_bonds_accepted": 1, "angle_from_the_leaving_atom": 176}, {"atoms": "Si6–O14", "group": "O(P)", "length_ang": 1.659, "bond_order": 0.64, "charge": -0.97, "hydrogen_bonds_accepted": 0, "angle_from_the_leaving_atom": 83}]}, {"point": "the products' complex", "molecules": "SiH₅PO₇ + BH₅O₄ + 4 H₂O", "free_energy_at_25_C_kJ_per_mol": {"ωB97M-V": -19.9, "PBE0-D3(BJ)": -31.0, "r²SCAN-D4": -29.8, "LC-ωPBE-D3(BJ)": -18.3, "ωB97M-V in C-PCM": -36.1}, "energy_without_thermal_terms_by_ωB97M-V_kJ_per_mol": -115.2, "centre": "Si6", "centre's_charge": 1.95, "centre's_neighbours": [{"atoms": "Si6–O5", "group": "OH(B), which leaves", "length_ang": 3.707, "bond_order": 0, "charge": -0.76, "hydrogen_bonds_accepted": 1}, {"atoms": "Si6–O7", "group": "OH", "length_ang": 1.611, "bond_order": 0.82, "charge": -0.94, "hydrogen_bonds_accepted": 0}, {"atoms": "Si6–O8", "group": "OH", "length_ang": 1.624, "bond_order": 0.77, "charge": -0.92, "hydrogen_bonds_accepted": 1}, {"atoms": "Si6–O9", "group": "OH", "length_ang": 1.638, "bond_order": 0.74, "charge": -0.88, "hydrogen_bonds_accepted": 1}, {"atoms": "Si6–O14", "group": "O(P)", "length_ang": 1.654, "bond_order": 0.64, "charge": -0.98, "hydrogen_bonds_accepted": 0}]}], "barrier": {"at_25_C_kJ_per_mol": {"ωB97M-V": 56.3, "PBE0-D3(BJ)": 61.7, "r²SCAN-D4": 58.6, "LC-ωPBE-D3(BJ)": 58.3, "ωB97M-V in C-PCM": 56.9}, "range_over_the_methods_kJ_per_mol": 5.4, "that_range_as_percent_of_ωB97M-V's_barrier": 10, "by_ωB97M-V_it_runs": "from the reactants' complex to saddle 2", "its_parts_by_ωB97M-V_kJ_per_mol": {"energy_in_a_vacuum": 32.2, "the_continuum": 23.2, "zero_point_energy": -4.8, "thermal_enthalpy": -4.5, "minus_T_times_entropy": 10.2}, "the_same_rise_by_the_structures'_B3LYP-D4_kJ_per_mol": 69.1}, "rates": [{"celsius": 25, "barrier_by_ωB97M-V_kJ_per_mol": 56.3, "log10_of_the_rate_per_second_with_1_mol_per_L_of_etchant_with_its_parts_together": {"ωB97M-V": 2.9, "PBE0-D3(BJ)": 2.0, "r²SCAN-D4": 2.5, "LC-ωPBE-D3(BJ)": 2.6, "ωB97M-V in C-PCM": 2.8}}, {"celsius": 80, "barrier_by_ωB97M-V_kJ_per_mol": 57.8, "log10_of_the_rate_per_second_with_1_mol_per_L_of_etchant_with_its_parts_together": {"ωB97M-V": 4.3, "PBE0-D3(BJ)": 3.6, "r²SCAN-D4": 4.1, "LC-ωPBE-D3(BJ)": 4.1, "ωB97M-V in C-PCM": 4.3}}, {"celsius": 160, "barrier_by_ωB97M-V_kJ_per_mol": 61.1, "log10_of_the_rate_per_second_with_1_mol_per_L_of_etchant_with_its_parts_together": {"ωB97M-V": 5.6, "PBE0-D3(BJ)": 5.2, "r²SCAN-D4": 5.6, "LC-ωPBE-D3(BJ)": 5.1, "ωB97M-V in C-PCM": 5.7}}], "another_path": {"mechanism": "associative: the centre takes a new group, and the bond breaks afterwards", "points": ["the reactants' complex", "saddle 1", "intermediate 1", {"point": "saddle 4", "what": "Between the two ends of its descents, H20 moves from O3 to O8.", "unstable_mode_per_cm": "632i", "that_mode_mostly_changes": ["O8–H20", "O3–H20"], "free_energy_at_25_C_kJ_per_mol": {"ωB97M-V": 19.8, "PBE0-D3(BJ)": 7.6, "r²SCAN-D4": 2.2, "LC-ωPBE-D3(BJ)": 16.3, "ωB97M-V in C-PCM": 6.3}, "energy_without_thermal_terms_by_ωB97M-V_kJ_per_mol": -81.5, "centre": "Si6", "centre's_charge": 1.88, "centre's_neighbours": [{"atoms": "Si6–O5", "group": "O(B), which leaves", "length_ang": 1.66, "bond_order": 0.68, "charge": -0.88, "hydrogen_bonds_accepted": 1}, {"atoms": "Si6–O7", "group": "OH", "length_ang": 1.678, "bond_order": 0.69, "charge": -0.87, "hydrogen_bonds_accepted": 1, "angle_from_the_leaving_atom": 119}, {"atoms": "Si6–O8", "group": "OH", "length_ang": 1.845, "bond_order": 0.47, "charge": -0.79, "hydrogen_bonds_accepted": 1, "angle_from_the_leaving_atom": 90}, {"atoms": "Si6–O9", "group": "OH", "length_ang": 1.675, "bond_order": 0.7, "charge": -0.88, "hydrogen_bonds_accepted": 1, "angle_from_the_leaving_atom": 120}, {"atoms": "Si6–O14", "group": "O(P)", "length_ang": 1.783, "bond_order": 0.5, "charge": -0.98, "hydrogen_bonds_accepted": 0, "angle_from_the_leaving_atom": 93}], "other_changing_bonds": [{"atoms": "O3–H20", "length_ang": 1.192, "bond_order": 0.42}, {"atoms": "O8–H20", "length_ang": 1.211, "bond_order": 0.41}]}, {"point": "intermediate 3", "what": "an adduct", "molecules": "BSiH₁₀PO₁₁ + 4 H₂O", "free_energy_at_25_C_kJ_per_mol": {"ωB97M-V": 3.9, "PBE0-D3(BJ)": 0.6, "r²SCAN-D4": -1.3, "LC-ωPBE-D3(BJ)": 9.3, "ωB97M-V in C-PCM": -10.9}, "energy_without_thermal_terms_by_ωB97M-V_kJ_per_mol": -104.3, "centre": "Si6", "centre's_charge": 1.88, "centre's_neighbours": [{"atoms": "Si6–O5", "group": "O(B), which leaves", "length_ang": 1.647, "bond_order": 0.69, "charge": -0.88, "hydrogen_bonds_accepted": 1}, {"atoms": "Si6–O7", "group": "OH", "length_ang": 1.637, "bond_order": 0.78, "charge": -0.93, "hydrogen_bonds_accepted": 0, "angle_from_the_leaving_atom": 119}, {"atoms": "Si6–O8", "group": "OH", "length_ang": 1.666, "bond_order": 0.69, "charge": -0.88, "hydrogen_bonds_accepted": 1, "angle_from_the_leaving_atom": 117}, {"atoms": "Si6–O9", "group": "OH₂", "length_ang": 2.041, "bond_order": 0.32, "charge": -0.71, "hydrogen_bonds_accepted": 0, "angle_from_the_leaving_atom": 89}, {"atoms": "Si6–O14", "group": "O(P)", "length_ang": 1.754, "bond_order": 0.54, "charge": -0.98, "hydrogen_bonds_accepted": 0, "angle_from_the_leaving_atom": 95}]}, {"point": "saddle 5", "what": "Between the two ends of its descents, H26 moves from O12 to O5.", "unstable_mode_per_cm": "326i", "that_mode_mostly_changes": ["O12–H26", "O5–H26"], "free_energy_at_25_C_kJ_per_mol": {"ωB97M-V": 22.4, "PBE0-D3(BJ)": 12.8, "r²SCAN-D4": 9.1, "LC-ωPBE-D3(BJ)": 23.0, "ωB97M-V in C-PCM": 11.8}, "energy_without_thermal_terms_by_ωB97M-V_kJ_per_mol": -82.9, "centre": "Si6", "centre's_charge": 1.89, "centre's_neighbours": [{"atoms": "Si6–O5", "group": "OH(B), which leaves", "length_ang": 1.718, "bond_order": 0.58, "charge": -0.78, "hydrogen_bonds_accepted": 0}, {"atoms": "Si6–O7", "group": "OH", "length_ang": 1.635, "bond_order": 0.79, "charge": -0.92, "hydrogen_bonds_accepted": 0, "angle_from_the_leaving_atom": 119}, {"atoms": "Si6–O8", "group": "OH", "length_ang": 1.661, "bond_order": 0.71, "charge": -0.88, "hydrogen_bonds_accepted": 1, "angle_from_the_leaving_atom": 114}, {"atoms": "Si6–O9", "group": "OH₂", "length_ang": 1.957, "bond_order": 0.36, "charge": -0.7, "hydrogen_bonds_accepted": 0, "angle_from_the_leaving_atom": 87}, {"atoms": "Si6–O14", "group": "O(P)", "length_ang": 1.731, "bond_order": 0.58, "charge": -0.99, "hydrogen_bonds_accepted": 0, "angle_from_the_leaving_atom": 93}], "other_changing_bonds": [{"atoms": "O5–H26", "length_ang": 1.121, "bond_order": 0.49}, {"atoms": "O12–H26", "length_ang": 1.322, "bond_order": 0.32}]}, {"point": "intermediate 4", "what": "an adduct", "molecules": "BSiH₁₀PO₁₁ + 4 H₂O", "free_energy_at_25_C_kJ_per_mol": {"ωB97M-V": 22.3, "PBE0-D3(BJ)": 18.0, "r²SCAN-D4": 14.6, "LC-ωPBE-D3(BJ)": 25.7, "ωB97M-V in C-PCM": 15.0}, "energy_without_thermal_terms_by_ωB97M-V_kJ_per_mol": -92.0, "centre": "Si6", "centre's_charge": 1.89, "centre's_neighbours": [{"atoms": "Si6–O5", "group": "OH(B), which leaves", "length_ang": 1.868, "bond_order": 0.43, "charge": -0.72, "hydrogen_bonds_accepted": 0}, {"atoms": "Si6–O7", "group": "OH", "length_ang": 1.64, "bond_order": 0.76, "charge": -0.91, "hydrogen_bonds_accepted": 1, "angle_from_the_leaving_atom": 94}, {"atoms": "Si6–O8", "group": "OH", "length_ang": 1.65, "bond_order": 0.75, "charge": -0.9, "hydrogen_bonds_accepted": 0, "angle_from_the_leaving_atom": 92}, {"atoms": "Si6–O9", "group": "OH₂", "length_ang": 1.869, "bond_order": 0.41, "charge": -0.7, "hydrogen_bonds_accepted": 0, "angle_from_the_leaving_atom": 176}, {"atoms": "Si6–O14", "group": "O(P)", "length_ang": 1.658, "bond_order": 0.66, "charge": -0.99, "hydrogen_bonds_accepted": 0, "angle_from_the_leaving_atom": 91}]}, {"point": "saddle 6", "what": "Between the two ends of its descents, Si6–O5 breaks, H27 moves from O16 to O13 and H31 moves from O9 to O16.", "unstable_mode_per_cm": "480i", "that_mode_mostly_changes": ["O9–H31", "O16–H31"], "free_energy_at_25_C_kJ_per_mol": {"ωB97M-V": 24.5, "PBE0-D3(BJ)": 16.5, "r²SCAN-D4": 10.6, "LC-ωPBE-D3(BJ)": 25.6, "ωB97M-V in C-PCM": 17.8}, "energy_without_thermal_terms_by_ωB97M-V_kJ_per_mol": -81.7, "centre": "Si6", "centre's_charge": 1.88, "centre's_neighbours": [{"atoms": "Si6–O5", "group": "OH(B), which leaves", "length_ang": 1.985, "bond_order": 0.36, "charge": -0.72, "hydrogen_bonds_accepted": 0}, {"atoms": "Si6–O7", "group": "OH", "length_ang": 1.642, "bond_order": 0.75, "charge": -0.91, "hydrogen_bonds_accepted": 1, "angle_from_the_leaving_atom": 90}, {"atoms": "Si6–O8", "group": "OH", "length_ang": 1.654, "bond_order": 0.75, "charge": -0.91, "hydrogen_bonds_accepted": 0, "angle_from_the_leaving_atom": 87}, {"atoms": "Si6–O9", "group": "OH", "length_ang": 1.769, "bond_order": 0.52, "charge": -0.8, "hydrogen_bonds_accepted": 1, "angle_from_the_leaving_atom": 175}, {"atoms": "Si6–O14", "group": "O(P)", "length_ang": 1.666, "bond_order": 0.64, "charge": -0.99, "hydrogen_bonds_accepted": 0, "angle_from_the_leaving_atom": 87}], "other_changing_bonds": [{"atoms": "O9–H31", "length_ang": 1.271, "bond_order": 0.36}, {"atoms": "O13–H27", "length_ang": 1.54, "bond_order": 0.18}, {"atoms": "O16–H27", "length_ang": 1.031, "bond_order": 0.65}, {"atoms": "O16–H31", "length_ang": 1.159, "bond_order": 0.47}]}, "the products' complex"], "barrier_at_25_C_kJ_per_mol": {"ωB97M-V": 57.1, "PBE0-D3(BJ)": 61.7, "r²SCAN-D4": 58.6, "LC-ωPBE-D3(BJ)": 58.3, "ωB97M-V in C-PCM": 66.2}}, "a_third_path": {"mechanism": "associative: the centre takes a new group, and the bond breaks afterwards", "points": ["the reactants' complex", {"point": "saddle 7", "what": "Between the two ends of its descents, Si6–O14 forms and H26 moves from O12 to O5.", "unstable_mode_per_cm": "764i", "that_mode_mostly_changes": ["O5–H26", "O12–H26"], "free_energy_at_25_C_kJ_per_mol": {"ωB97M-V": 24.8, "PBE0-D3(BJ)": 15.7, "r²SCAN-D4": 11.5, "LC-ωPBE-D3(BJ)": 25.0, "ωB97M-V in C-PCM": 7.8}, "energy_without_thermal_terms_by_ωB97M-V_kJ_per_mol": -67.3, "centre": "Si6", "centre's_charge": 1.88, "centre's_neighbours": [{"atoms": "Si6–O5", "group": "O(B), which leaves", "length_ang": 1.706, "bond_order": 0.61, "charge": -0.81, "hydrogen_bonds_accepted": 1}, {"atoms": "Si6–O7", "group": "OH", "length_ang": 1.695, "bond_order": 0.66, "charge": -0.97, "hydrogen_bonds_accepted": 0, "angle_from_the_leaving_atom": 97}, {"atoms": "Si6–O8", "group": "OH", "length_ang": 1.681, "bond_order": 0.68, "charge": -0.88, "hydrogen_bonds_accepted": 1, "angle_from_the_leaving_atom": 117}, {"atoms": "Si6–O9", "group": "OH", "length_ang": 1.681, "bond_order": 0.69, "charge": -0.87, "hydrogen_bonds_accepted": 1, "angle_from_the_leaving_atom": 119}, {"atoms": "Si6–O14", "group": "O(P)", "length_ang": 1.94, "bond_order": 0.39, "charge": -0.99, "hydrogen_bonds_accepted": 0, "angle_from_the_leaving_atom": 87}], "other_changing_bonds": [{"atoms": "O5–H26", "length_ang": 1.244, "bond_order": 0.36}, {"atoms": "O12–H26", "length_ang": 1.178, "bond_order": 0.45}]}, "intermediate 2", "saddle 3", "the products' complex"], "barrier_at_25_C_kJ_per_mol": {"ωB97M-V": 57.4, "PBE0-D3(BJ)": 58.6, "r²SCAN-D4": 56.9, "LC-ωPBE-D3(BJ)": 54.5, "ωB97M-V in C-PCM": 56.3}}, "net_reaction": {"about": "That bond's reaction with the neutral reagent, between separate molecules in the continuum with no explicit water, each at 1 mol/L but for water, which is pure. Against eight measured equilibria, ωB97M-V's net reactions are 28 kJ/mol (109%) too favourable for the four in which HF replaces a borate's OH, and 6 (47%) off on average for the rest.", "smiles": "O=P(O)(O)O + O[B-](O)(O)O[Si](O)(O)O >> O=P(O)(O)O[Si](O)(O)O + O[B-](O)(O)O", "free_energy_at_25_C_kJ_per_mol": {"ωB97M-V": 18.6, "PBE0-D3(BJ)": 17.7, "r²SCAN-D4": 20.4, "LC-ωPBE-D3(BJ)": 16.2, "CCSD(T)": 16.8, "ωB97M-V in C-PCM": 25.3}, "energy_without_thermal_terms_by_ωB97M-V_kJ_per_mol": 20.8}, "other_saddles_or_held_points": {"about": "These are the structures' own B3LYP-D4 energies, with no thermal terms, above the reactants' complex. None is on the paths above.", "list": [{"between": ["the reactants' complex", "intermediate 3"], "is_a_saddle": true, "energy_kJ_per_mol": 71.7, "changing_bonds_ang": ["O–H 1.04", "Si–O 2.27", "O–H 1.50"]}]}, "starts_in_the_search": 10480, "series": ["Si(OH)₃ bound to a glass's dopant through O, in which what changes is the group that leaves", "Si(OH)₃–OB(OH)₃⁻ with each etchant"], "structures_ang": {"the separate cluster": ["O 0.660 1.248 1.490", "B -0.306 0.171 1.247", "O -1.545 0.783 0.691", "O -0.539 -0.553 2.501", "O 0.184 -0.794 0.209", "Si 0.475 -0.448 -1.340", "O -0.612 0.690 -1.827", "O 0.408 -1.780 -2.300", "O 2.016 0.052 -1.638", "H 1.458 0.896 1.908", "H -1.823 1.538 1.226", "H -1.114 -1.315 2.348", "H -1.157 0.959 -1.045", "H -0.431 -2.262 -2.340", "H 2.328 0.815 -1.130"], "the reactants' complex": ["O 1.551 -3.024 -0.141", "B 0.634 -1.948 -0.337", "O 1.444 -0.744 -0.973", "O 0.123 -1.489 0.970", "O -0.436 -2.226 -1.252", "Si -1.729 -1.635 -2.006", "O -2.798 -1.048 -0.889", "O -2.404 -2.785 -2.954", "O -1.409 -0.424 -3.054", "O -0.964 3.247 0.250", "P -1.014 1.730 -0.065", "O -2.553 1.479 -0.240", "O -0.525 0.991 1.240", "O -0.218 1.282 -1.255", "O 3.394 0.031 0.548", "O 2.051 1.908 2.035", "O -2.477 -2.229 1.466", "O 1.343 4.204 0.726", "H 1.831 -3.411 -0.981", "H 2.231 -0.453 -0.399", "H 0.764 -1.665 1.676", "H -2.795 -1.498 0.006", "H -2.632 -3.640 -2.560", "H -0.987 0.353 -2.625", "H -0.025 3.658 0.408", "H -2.759 0.527 -0.511", "H -0.283 0.000 1.122", "H 3.001 0.738 1.117", "H 4.110 0.461 0.055", "H 1.757 3.450 1.216", "H 1.137 1.563 1.952", "H 2.231 1.953 2.987", "H -2.831 -1.716 2.209", "H -1.511 -2.027 1.447", "H 1.872 4.314 -0.080", "H 0.874 0.072 -1.108"], "saddle 1": ["O -0.130 -2.284 -0.920", "B -1.514 -1.628 -0.436", "O -2.360 -1.589 -1.594", "O -2.014 -2.473 0.604", "O -1.174 -0.277 0.027", "Si -1.375 1.213 -0.660", "O -2.911 1.052 -1.352", "O -0.487 1.493 -2.053", "O -1.781 2.493 0.329", "O 2.799 0.824 1.132", "P 1.302 1.150 1.374", "O 0.583 -0.160 1.896", "O 1.362 2.178 2.541", "O 0.559 1.642 0.167", "O 1.611 -2.660 1.041", "O -0.765 3.585 2.586", "O 3.217 -1.014 -0.549", "O 1.246 -0.590 -2.429", "H 0.379 -1.694 -1.553", "H -2.748 -2.452 -1.795", "H -1.506 -2.392 1.423", "H -3.061 0.130 -1.643", "H -1.058 1.528 -2.836", "H -2.728 2.695 0.274", "H 2.992 0.080 0.424", "H -0.189 -0.347 1.258", "H 0.525 2.779 2.615", "H 1.370 -1.935 1.652", "H 1.647 -3.472 1.571", "H 0.497 -2.497 -0.168", "H -0.586 4.526 2.434", "H -1.168 3.250 1.743", "H 2.822 -1.772 -0.069", "H 2.587 -0.837 -1.289", "H 1.357 -0.781 -3.373", "H 0.700 0.234 -2.372"], "intermediate 1": ["O -1.896 1.538 -1.181", "B -1.699 1.422 0.253", "O -3.149 0.999 0.824", "O -1.340 2.664 0.855", "O -0.792 0.341 0.556", "Si -0.788 -1.314 0.352", "O -0.559 -2.285 1.710", "O -2.558 -1.365 0.501", "O -0.806 -1.995 -1.189", "O 3.214 -1.077 1.384", "P 2.215 -0.381 0.389", "O 2.935 -0.020 -0.872", "O 1.665 0.903 1.143", "O 1.017 -1.314 0.183", "O 1.767 -2.354 3.133", "O 2.264 2.475 -1.759", "O 1.022 -0.838 -2.872", "O 0.099 1.529 -2.776", "H -2.486 2.270 -1.413", "H -3.145 -0.036 0.757", "H -1.089 2.564 1.784", "H -1.377 -2.509 2.177", "H -3.031 -2.201 0.391", "H -1.691 -2.122 -1.559", "H -3.257 1.231 1.763", "H 1.795 -0.680 -2.288", "H 0.667 0.924 1.019", "H 1.627 -1.863 3.957", "H 2.726 -1.564 2.133", "H 0.891 -2.343 2.668", "H 2.598 1.612 -1.403", "H 2.142 3.041 -0.981", "H 0.419 0.544 -2.869", "H 0.389 -1.346 -2.306", "H 0.898 2.008 -2.349", "H -0.689 1.542 -2.114"], "saddle 2": ["O 0.020 -2.132 -1.214", "B -1.389 -1.516 -0.826", "O -2.041 -1.223 -2.070", "O -2.010 -2.439 0.067", "O -1.111 -0.263 -0.079", "Si -1.127 1.396 -0.513", "O -2.566 1.322 -1.437", "O -0.111 1.801 -1.798", "O -1.801 2.537 0.525", "O 2.564 0.685 1.557", "P 1.035 0.879 1.720", "O 0.303 -0.477 1.856", "O 0.929 1.723 3.022", "O 0.415 1.605 0.530", "O 1.489 -2.762 0.876", "O -1.155 3.172 3.049", "O 3.279 -0.934 -0.241", "O 1.571 -0.295 -2.303", "H 0.609 -1.485 -1.711", "H -2.432 -2.006 -2.483", "H -2.181 -3.295 -0.348", "H -2.646 0.468 -1.906", "H -0.611 1.922 -2.619", "H -2.727 2.718 0.302", "H 2.872 0.029 0.803", "H -0.443 -0.493 0.936", "H 0.090 2.328 3.090", "H 1.423 -3.616 1.331", "H 1.121 -2.083 1.483", "H 0.553 -2.460 -0.425", "H -1.441 3.018 2.108", "H -0.934 4.115 3.105", "H 2.844 -1.753 0.080", "H 2.760 -0.680 -1.042", "H 1.046 0.537 -2.183", "H 1.802 -0.343 -3.243"], "intermediate 2": ["O 0.041 -2.485 -1.212", "B -1.381 -1.937 -0.704", "O -2.172 -1.674 -1.851", "O -1.889 -2.921 0.194", "O -1.066 -0.698 0.062", "Si -1.264 1.250 -0.189", "O -2.678 1.116 0.661", "O -1.163 0.909 -1.822", "O -1.355 2.958 -0.305", "O 2.561 0.957 1.353", "P 1.064 0.856 1.779", "O 0.641 -0.520 2.188", "O 0.873 1.913 2.909", "O 0.235 1.365 0.557", "O 1.716 -2.641 0.819", "O -0.303 4.010 2.010", "O 3.131 -0.663 -0.537", "O 1.155 -0.460 -2.502", "H 0.500 -1.809 -1.795", "H -1.945 -0.805 -2.224", "H -2.114 -3.743 -0.263", "H -2.942 0.212 0.884", "H -1.292 1.681 -2.395", "H -2.228 3.314 -0.525", "H 2.826 0.322 0.578", "H -0.559 -0.883 0.885", "H 0.413 2.785 2.603", "H 1.365 -1.972 1.456", "H 1.894 -3.450 1.323", "H 0.667 -2.650 -0.442", "H -0.728 3.708 1.165", "H -1.033 4.306 2.576", "H 2.819 -1.500 -0.130", "H 2.495 -0.504 -1.272", "H 1.335 -0.487 -3.454", "H 0.381 0.139 -2.381"], "saddle 3": ["O 0.089 -2.495 -1.216", "B -1.388 -2.030 -0.724", "O -2.137 -1.751 -1.902", "O -1.874 -3.112 0.075", "O -1.188 -0.835 0.101", "Si -1.308 1.336 -0.178", "O -2.678 1.136 0.705", "O -1.240 0.907 -1.780", "O -1.356 3.020 -0.284", "O 2.500 0.960 1.373", "P 1.003 0.825 1.788", "O 0.605 -0.547 2.218", "O 0.767 1.890 2.902", "O 0.189 1.301 0.536", "O 1.741 -2.631 0.846", "O -0.125 4.101 1.948", "O 3.121 -0.632 -0.518", "O 1.135 -0.396 -2.464", "H 0.523 -1.785 -1.772", "H -1.954 -0.841 -2.197", "H -2.022 -3.909 -0.454", "H -2.905 0.212 0.888", "H -1.387 1.641 -2.398", "H -2.212 3.419 -0.499", "H 2.788 0.335 0.596", "H -0.661 -1.009 0.908", "H 0.434 2.806 2.570", "H 1.364 -1.974 1.481", "H 1.928 -3.439 1.346", "H 0.705 -2.647 -0.438", "H -0.614 3.813 1.136", "H -0.792 4.511 2.520", "H 2.819 -1.476 -0.115", "H 2.479 -0.472 -1.248", "H 1.308 -0.404 -3.418", "H 0.342 0.171 -2.331"], "the products' complex": ["O 0.351 -2.146 0.014", "B -1.129 -2.659 -0.139", "O -1.466 -2.586 -1.546", "O -1.065 -3.985 0.426", "O -2.029 -1.756 0.569", "Si -0.774 1.655 -0.165", "O -2.017 0.852 0.474", "O -0.515 1.306 -1.730", "O -0.941 3.260 0.114", "O 2.845 0.934 1.685", "P 1.314 0.713 1.893", "O 0.918 -0.706 2.108", "O 0.907 1.609 3.100", "O 0.653 1.322 0.602", "O -2.112 -0.364 -2.906", "O 0.387 4.046 2.466", "O 3.747 -0.153 -0.453", "O 1.444 -0.653 -1.869", "H 0.709 -1.608 -0.755", "H -0.991 -3.247 -2.070", "H -1.943 -4.392 0.446", "H -2.020 -0.157 0.466", "H -1.188 0.715 -2.205", "H -1.705 3.743 -0.236", "H 3.236 0.480 0.848", "H -2.040 -1.953 1.516", "H 0.732 2.601 2.898", "H -3.054 -0.193 -2.760", "H -1.911 -1.201 -2.404", "H 0.548 -1.623 0.856", "H -0.148 3.935 1.648", "H -0.202 4.480 3.103", "H 4.157 -1.015 -0.279", "H 2.955 -0.347 -1.013", "H 1.503 -1.033 -2.759", "H 0.844 0.126 -1.944"], "saddle 4": ["O -1.897 1.418 -1.132", "B -1.711 1.298 0.316", "O -3.078 0.835 0.868", "O -1.322 2.548 0.901", "O -0.726 0.238 0.580", "Si -0.704 -1.405 0.343", "O -0.500 -2.408 1.673", "O -2.530 -1.459 0.598", "O -0.826 -2.021 -1.210", "O 3.208 -1.036 1.399", "P 2.302 -0.524 0.219", "O 3.092 -0.450 -1.039", "O 1.745 0.904 0.656", "O 1.068 -1.437 0.143", "O 1.683 -1.989 3.274", "O 1.864 2.890 -1.290", "O 1.009 -0.785 -2.927", "O 0.102 1.588 -2.667", "H -2.554 2.092 -1.359", "H -2.985 -0.348 0.757", "H -1.090 2.456 1.835", "H -1.328 -2.640 2.118", "H -3.102 -2.096 0.146", "H -1.715 -2.106 -1.580", "H -3.179 1.048 1.810", "H 1.829 -0.741 -2.383", "H 0.731 0.843 0.705", "H 1.440 -1.333 3.946", "H 2.667 -1.377 2.193", "H 0.854 -2.157 2.758", "H 1.972 2.255 -0.547", "H 2.734 2.939 -1.716", "H 0.467 0.629 -2.801", "H 0.380 -1.313 -2.380", "H 0.819 2.121 -2.175", "H -0.719 1.523 -2.031"], "intermediate 3": ["O 0.054 -2.117 -1.203", "B -1.334 -1.516 -0.798", "O -2.017 -1.200 -2.043", "O -1.916 -2.551 0.003", "O -1.100 -0.283 -0.042", "Si -0.942 1.336 -0.302", "O -1.914 2.375 0.507", "O -0.068 1.802 -1.642", "O -2.524 1.238 -1.588", "O 2.597 0.652 1.761", "P 1.067 0.872 1.996", "O 0.387 -0.566 2.083", "O 0.862 1.665 3.238", "O 0.471 1.519 0.720", "O 1.571 -2.805 0.835", "O -1.070 3.543 2.806", "O 3.288 -0.851 -0.190", "O 1.595 -0.285 -2.301", "H 0.635 -1.464 -1.704", "H -2.471 -1.964 -2.425", "H -2.693 -2.225 0.478", "H -1.558 2.812 1.324", "H -0.595 1.986 -2.434", "H -2.565 0.288 -1.921", "H 2.867 0.074 0.951", "H -0.276 -0.660 1.331", "H -0.335 2.927 3.048", "H 1.576 -3.705 1.197", "H 1.252 -2.215 1.547", "H 0.598 -2.447 -0.422", "H -3.371 1.433 -1.156", "H -0.641 4.398 2.652", "H 2.877 -1.693 0.099", "H 2.777 -0.598 -0.994", "H 1.086 0.551 -2.169", "H 1.827 -0.324 -3.242"], "saddle 5": ["O 0.094 -2.134 -1.189", "B -1.281 -1.584 -0.813", "O -1.960 -1.190 -2.021", "O -1.875 -2.588 -0.008", "O -1.040 -0.305 0.003", "Si -0.939 1.386 -0.285", "O -1.911 2.400 0.552", "O -0.086 1.793 -1.652", "O -2.499 1.186 -1.450", "O 2.585 0.677 1.751", "P 1.032 0.821 1.985", "O 0.360 -0.569 1.970", "O 0.824 1.623 3.231", "O 0.466 1.554 0.712", "O 1.527 -2.732 0.874", "O -1.029 3.544 2.831", "O 3.330 -0.868 -0.201", "O 1.592 -0.310 -2.302", "H 0.669 -1.476 -1.700", "H -2.474 -1.909 -2.415", "H -2.742 -2.316 0.325", "H -1.543 2.840 1.364", "H -0.614 1.960 -2.447", "H -2.516 0.249 -1.835", "H 2.868 0.097 0.964", "H -0.446 -0.548 0.923", "H -0.309 2.896 3.054", "H 1.420 -3.581 1.329", "H 1.155 -2.031 1.467", "H 0.643 -2.462 -0.395", "H -3.344 1.341 -0.995", "H -0.574 4.386 2.679", "H 2.911 -1.697 0.109", "H 2.812 -0.624 -1.001", "H 1.085 0.526 -2.169", "H 1.807 -0.357 -3.246"], "intermediate 4": ["O 0.052 -2.270 -1.271", "B -1.339 -1.873 -0.741", "O -2.151 -1.412 -1.833", "O -1.767 -3.015 -0.006", "O -1.167 -0.668 0.160", "Si -1.147 1.181 -0.102", "O -1.264 1.060 -1.734", "O -2.465 1.379 0.869", "O -1.036 3.039 -0.276", "O 2.609 0.771 1.521", "P 1.075 0.749 1.902", "O 0.577 -0.667 2.128", "O 0.847 1.740 3.003", "O 0.367 1.277 0.568", "O 1.688 -2.652 0.688", "O -0.236 4.004 1.958", "O 3.188 -0.661 -0.583", "O 1.181 -0.250 -2.532", "H 0.491 -1.548 -1.820", "H -2.268 -2.078 -2.525", "H -2.636 -2.871 0.394", "H -1.640 0.192 -2.033", "H -2.861 0.558 1.198", "H -1.814 3.498 -0.634", "H 2.851 0.232 0.696", "H -0.606 -0.879 0.964", "H 0.161 3.218 2.423", "H 1.324 -1.998 1.343", "H 1.739 -3.511 1.134", "H 0.700 -2.513 -0.521", "H -0.757 3.503 0.603", "H -0.962 4.304 2.526", "H 2.857 -1.517 -0.241", "H 2.552 -0.426 -1.293", "H 1.377 -0.329 -3.479", "H 0.484 0.433 -2.453"], "saddle 6": ["O 0.070 -2.258 -1.270", "B -1.343 -1.887 -0.751", "O -2.141 -1.440 -1.864", "O -1.757 -3.063 -0.052", "O -1.224 -0.703 0.151", "Si -1.175 1.263 -0.122", "O -1.310 1.053 -1.745", "O -2.482 1.348 0.888", "O -1.046 3.024 -0.221", "O 2.595 0.788 1.515", "P 1.056 0.763 1.869", "O 0.572 -0.637 2.181", "O 0.802 1.818 2.915", "O 0.366 1.221 0.510", "O 1.672 -2.622 0.728", "O -0.161 3.943 1.844", "O 3.183 -0.661 -0.570", "O 1.169 -0.198 -2.508", "H 0.501 -1.521 -1.803", "H -2.215 -2.102 -2.566", "H -2.616 -2.931 0.373", "H -1.669 0.168 -2.017", "H -2.849 0.492 1.153", "H -1.825 3.497 -0.551", "H 2.850 0.239 0.699", "H -0.684 -0.906 0.957", "H 0.237 3.131 2.341", "H 1.301 -1.967 1.380", "H 1.719 -3.480 1.174", "H 0.706 -2.489 -0.510", "H -0.614 3.557 0.850", "H -0.877 4.297 2.398", "H 2.843 -1.510 -0.220", "H 2.545 -0.417 -1.275", "H 1.357 -0.269 -3.457", "H 0.446 0.458 -2.423"], "saddle 7": ["O -0.379 -2.319 -1.024", "B -1.521 -1.602 -0.259", "O -2.659 -1.502 -1.126", "O -1.669 -2.385 0.931", "O -1.036 -0.218 0.083", "Si -0.985 1.289 -0.714", "O -2.344 1.058 -1.700", "O 0.072 1.433 -2.014", "O -1.631 2.632 0.065", "O 2.769 1.010 1.481", "P 1.225 1.130 1.612", "O 0.578 -0.251 1.874", "O 1.059 2.083 2.832", "O 0.574 1.703 0.364", "O 1.730 -2.414 0.534", "O -1.153 3.342 2.634", "O 3.560 -0.580 -0.360", "O 0.259 -1.050 -3.190", "H -0.108 -1.859 -1.893", "H -3.004 -2.366 -1.388", "H -2.383 -2.042 1.485", "H -2.658 0.131 -1.726", "H 0.977 1.654 -1.750", "H -2.541 2.799 -0.224", "H 3.105 0.394 0.724", "H -0.258 -0.329 1.048", "H 0.162 2.596 2.832", "H 1.416 -1.792 1.227", "H 1.955 -3.242 0.985", "H 0.450 -2.433 -0.462", "H -1.392 3.105 1.699", "H -1.858 2.969 3.186", "H 2.980 -1.356 -0.171", "H 3.293 -0.263 -1.238", "H 0.246 -0.108 -2.889", "H 1.172 -1.220 -3.468"]}, "run_times": ["search by a learned potential (OrbMol-v2) plus a model of solvation (36 atoms): 891 s on 32 vCPUs (AMD EPYC).", "convergence of saddles, with the descents to their ends, by B3LYP-D4 in C-PCM water, in PySCF, 8 runs (36 atoms): 842 to 1,600 s each on 16 vCPUs (AMD EPYC).", "relaxation of the lowest candidates by B3LYP-D4 in C-PCM water, in PySCF, 7 runs (36 atoms): 177 to 1,083 s each on 16 vCPUs (AMD EPYC, Intel Xeon).", "vibrations by B3LYP-D4 in C-PCM water, in PySCF, 26 runs (36 atoms): 663 to 1,774 s each on 32 vCPUs (AMD EPYC, Intel Xeon).", "def2-TZVPD single points in PySCF, in four functionals in SMD water, and in ωB97M-V also in C-PCM and a vacuum, 15 runs (36 atoms): 683 to 1,197 s each on 16 vCPUs (AMD EPYC, Intel Xeon).", "search by a learned potential (OrbMol-v2) plus a model of solvation, 4 runs (14 to 21 atoms): 170 to 1,065 s each on 16 vCPUs (AMD EPYC, Intel Xeon).", "relaxation of the lowest candidates by B3LYP-D4 in C-PCM water, in PySCF, 3 runs (8 to 15 atoms): 66 to 198 s each on 4 vCPUs (AMD EPYC, Intel Xeon).", "vibrations by B3LYP-D4 in C-PCM water, in PySCF, 4 runs (14 to 21 atoms): 179 to 357 s each on 16 vCPUs (AMD EPYC, Intel Xeon).", "relaxation of the lowest candidates by B3LYP-D4 in C-PCM water, in PySCF, 3 runs (14 to 21 atoms): 169 to 338 s each on 8 vCPUs (AMD EPYC, Intel Xeon).", "def2-TZVPD single points in PySCF, in four functionals in SMD water, and in ωB97M-V also in C-PCM and a vacuum, 6 runs (8 to 21 atoms): 117 to 501 s each on 4 vCPUs (AMD EPYC, Intel Xeon).", "search by a learned potential (OrbMol-v2) plus a model of solvation, 2 runs (8 to 9 atoms): 161 to 204 s each on 4 vCPUs (AMD EPYC).", "vibrations by B3LYP-D4 in C-PCM water, in PySCF, 2 runs (8 to 9 atoms): 79 to 102 s each on 4 vCPUs (AMD EPYC)."]}